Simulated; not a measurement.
{"formula": "PdPtSb", "space_group": "P4/nmm", "property": "orbital make-up of the electronic states", "method": {"name": "r²SCAN, with Löwdin's projections of the states", "program": "our DFT code", "known_error": "In our tests on 61 crystals, our DFT code and VASP agreed within 0.05 eV on a centre and 1 point on a share nine times in ten, but another choice of orbitals often changes a share by 10 to 60% of itself, and typically moves a centre by 0.1 eV, or by 0.3 for an early metal's d and 0.7 for a metal's p."}, "notes": ["Our DFT code projects the states on free atoms' orbitals, made orthogonal by Löwdin's method, and our own script averages over energy, so counts and shares are approximate.", "A shell's centre is the mean energy of the middle 80% of its filled states, over all its element's atoms, and its marks are the means around their 10% and 90% points. Its count includes its share of the bonds, so a formally empty shell has one too.", "Energies are from the Fermi level, and states are counted down to −12 eV, or −17 for Sb 5s and Sb 5p. A shell may have gaps between its marks, so its centre is a mean and needn't be a level. Weight in a distant band can pull a mark far out, and the centre too.", "Densities of states are of both spins, and are converged to about 5%, except beside narrow peaks and in dips. Those at the Fermi level are averaged over about 0.1 eV, so beside a steep edge they take in its tail.", "The rest of the states lies in shells that aren't named, such as most elements' outer s, or in no orbital, as between the atoms. Most metals' empty p shells aren't projected on, so their neighbours' counts and shares take in part of that weight.", "These states are calculated without spin–orbit coupling, which would split Pt 5d and Sb 5p."], "values": {"filled_shells": {"Pd 4d": {"electrons_per_atom": 9.4, "centre_eV": -3.03, "lower_mark_eV": -5.2, "upper_mark_eV": -1.5}, "Pt 5d": {"electrons_per_atom": 9.1, "centre_eV": -3.87, "lower_mark_eV": -6.2, "upper_mark_eV": -1.6}, "Sb 5s": {"electrons_per_atom": 1.6, "centre_eV": -10.27, "lower_mark_eV": -11.8, "upper_mark_eV": -2.9}, "Sb 5p": {"electrons_per_atom": 3.2, "centre_eV": -4.69, "lower_mark_eV": -7.0, "upper_mark_eV": -0.9}}, "states_at_the_fermi_level_per_eV_per_atom": 0.69, "mean_states_per_eV_per_atom_in_ranges_from_the_fermi_level": {"−1.5 to 0 eV": 0.48, "−0.3 to 0 eV": 0.66, "0 to 0.3 eV": 0.63, "0 to 1.5 eV": 0.45}, "shares_at_the_fermi_level_percent": {"Sb 5p": 33, "Pt 5d": 32, "Pd 4d": 20, "Sb 5s": 5, "the rest": 11}, "states_at_the_fermi_level_per_eV_per_atom_of_its_element": {"Pd 4d": 0.41, "Pt 5d": 0.65, "Sb 5s": 0.099, "Sb 5p": 0.68}}, "structure": {"origin_choice": 2, "cell": {"a": 4.088, "c": 6.545}, "sites": [["Pd", "2c", 0.25, 0.25, 0.3195], ["Pt", "2a", 0.75, 0.25, 0], ["Sb", "2c", 0.25, 0.25, 0.7201]], "relaxed_in": "r²SCAN", "starting_structure": "a calculated one from the Alexandria database"}, "ground_state": {"method": "r²SCAN", "program": "our DFT code", "energy_above_hull_meV_per_atom": 99, "magnetic_order": "none"}, "notes_on_the_results": {"notes": ["Within 1.5 eV of the Fermi level the density of states, per eV and atom and averaged over about 0.1 eV, is highest (0.96) at the lower end of that range. Within 1.5 eV of the Fermi level it is lowest (0.19) at −0.65 eV."]}, "run_times": {"this_property": ["Our DFT code, r²SCAN single point with density of states (6 atoms, 486 k-points, 2,560-point k-mesh for the density of states): 58 s on 4 vCPUs (Intel Xeon)."]}}